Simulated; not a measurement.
{"formula": "V6SnGe", "space_group": "Pm-3", "property": "magnetic moments under pressure", "method": {"name": "r²SCAN, from cells of slightly less and more volume with the shape and atoms relaxed, at 0 K", "program": "dft", "known_error": "In our tests of r²SCAN on three strongly magnetic metals, the net moment's fall with pressure was within 12% of the measured one in two of them, but three times too small in YFe₂, and in 29 crystals whose d ln m/d ln V was 1 or more, another meta-GGA found no magnetic order in half, and typically differed by a factor of two in the rest."}, "notes": ["The values leave out spin–orbit coupling."], "caution": "Some of these results are doubtful; see the notes after them.", "values": {"log_moment_slope_with_log_volume": 7.52, "hydrostatic_bulk_modulus_GPa": 166}, "structure": {"cell": {"a": 4.844}, "sites": [["V", "6f", 0.262, 0, 0.5], ["Sn", "1a", 0, 0, 0], ["Ge", "1b", 0.5, 0.5, 0.5]], "relaxed_in": "r²SCAN", "starting_structure": "a calculated one from the Open Quantum Materials Database"}, "ground_state": {"method": "r²SCAN", "program": "dft", "energy_above_hull_meV_per_atom": 40, "magnetic_order": "ferrimagnetic"}, "notes_on_the_results": {"notes": ["With 2% less and more volume (steps of 0.02 in ln V), and the shape and atoms relaxed, in the same magnetic order, the pressure changes by +3.45 and −3.20 GPa, which is a bulk modulus of 166 GPa.", "The integral of the spin density's size, which is 0.30 μB per atom, changes by −16.30% when squeezed and by +13.78% when stretched, so d ln m/d ln V is 7.52. The net moment changes by +0.092 and −0.023 μB per formula unit.", "Its elastic constants didn't settle whether the structure is mechanically stable, and these results are for it with its symmetry kept.", "The remaining notes are on the crystal's structure and ground state.", "DFT often gives a metal weak moments that the real one lacks, so this one's may not be real.", "In its magnetic order, a distortion strains the crystal by up to 0.3% and shifts atoms by up to 0.02 Å, which is averaged out in the structure that is given."]}, "run_times": {"this_property": ["r²SCAN relaxation in a fixed cell, 9 runs (16 atoms, 350 k-points, spin-polarised): from 63 s (3 steps) to 1.9 min (5 steps) on 16 vCPUs (AMD EPYC), summing to 13 min."]}}